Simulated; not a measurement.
{"formula": "Sr3Th3NpN8", "space_group": "R-3m", "property": "effective masses", "method": {"name": "r²SCAN without spin–orbit coupling or phonons, as the bare bands' conductivity masses, averaged over each edge's carriers at 300 K", "program": "The DFT code and BoltzTraP2 26.3.1"}, "notes": ["A carrier's mass is the harmonic mean over directions.", "The distance to the next band is the least at one k-point, among the states within 0.1 eV of the edge.", "The masses are averaged over magnetic domains.", "The moments are held in their order, which a real crystal may have lost at 300 K. Another order, even of nearly the same energy, can halve or double a heavy mass.", "Values are capped at 50 mₑ. A heavier mass is only rough, and the interpolation's noise can make it far too light.", "In reality an actinide's 5f bands are much changed by spin–orbit coupling and by correlation, which are left out, so the figures for any edge that is made of them are only a rough guide.", "The remaining notes are on the crystal's structure and ground state.", "A partly filled 5f shell has several states in r²SCAN, and a calculation can end in one that is up to 0.1 eV per atom above the lowest, with another gap and another ranking of the magnetic orders.", "The ground state's moments on neptunium are the spins alone, without the orbital moments that spin–orbit coupling brings. The real moments on neptunium, and their order, may be quite different, or they may vanish.", "r²SCAN puts the filled 5f levels of neptunium too high and the empty ones too low, so the real gap may be much wider than r²SCAN's.", "With spin–orbit coupling a gap in r²SCAN is usually too narrow, so it needn't be nearer the real one than the gap without.", "r²SCAN can choose the wrong magnetic order, or give one to a crystal that really has none."], "caution": "Some of these results are doubtful; see the notes after them.", "structure": {"cell": {"a": 7.303, "c": 18.104}, "sites": [["Sr", "9d", 0.5, 0, 0.5], ["Th", "9e", 0.5, 0, 0], ["Np", "3a", 0, 0, 0], ["N", "6c", 0, 0, 0.2626], ["N", "18h", 0.1492, 0.8508, 0.0619]], "relaxed_in": "r²SCAN", "starting_structure": "a calculated one from the Alexandria database"}, "values": {"electron_mass_mₑ": 1.2, "electron_masses_by_direction_mₑ": {"in the ab plane": 1.1, "along c": 1.7}, "electron_density_of_states_mass_mₑ": 1.5, "effective_density_of_conduction_states_at_300_K_per_cm3": 4.8e+19, "distance_to_the_next_conduction_band_of_its_spin_eV": 0.07, "hole_mass_mₑ": 46, "hole_masses_by_direction_mₑ": {"in the ab plane": "over 50", "along c": 33}, "hole_density_of_states_mass_mₑ": 11, "effective_density_of_valence_states_at_300_K_per_cm3": 8.9e+20, "distance_to_the_next_valence_band_of_its_spin_eV": 0.21}, "ground_state": {"method": "r²SCAN", "program": "dft", "energy_above_hull_meV_per_atom": 27, "magnetic_order": "antiferromagnetic"}, "notes_on_the_results": {"notes": ["Holes: 57 mₑ in the ab plane and 32.6 along c, with a harmonic mean of 45.7. Their density-of-states mass, with all bands and valleys, is 10.8 mₑ. At the edge's own wavevector, the next band of its spin lies 0.21 eV lower. Among the states within 0.1 eV of the edge, that vertical distance is no smaller.", "The magnetic cell is twice as large as the crystal's primitive cell. That folds the bands, so the next band can be the same one, brought from another wavevector."], "on_the_method": {"known_error": "We have no test on magnets or on bands as narrow as its holes', whose masses depend strongly on the functional, and whose real carriers often hop as small polarons."}}, "run_times": {"this_property": ["r²SCAN single point with band energies, 5 runs (30 atoms, 100 k-points, spin-polarised): from 1.9 min (bands at 33 k-points) to 9.2 min (bands at 254 k-points) on 16 vCPUs (Intel Xeon), summing to 31 min.", "BoltzTraP2, band interpolation and Boltzmann transport (30 atoms, 24 bands, 478 irreducible k-points): 6 s on 4 vCPUs (AMD EPYC).", "Together these used 8.4 vCPU-hours."]}}